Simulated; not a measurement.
{"formula": "Y2SnGe2", "space_group": "P4/mbm", "property": "optical response and colour of a metal", "method": {"name": "r²SCAN", "program": "dft", "known_error": "In our tests on 21 metals, its reflectance near 633 nm missed the measured one by 4 percentage points in the median, but by 19 to 28 in copper, TiN and AuAl₂, and in an earlier test by 38 in VN."}, "notes": ["The spectrum is that of independent particles, without local fields or spin–orbit coupling. The free electrons' damping isn't calculated, but taken as 0.1 eV. The transitions between bands are smeared by 0.1 eV, and their lifetimes, which would smooth peaks and dips, are left out.", "A reflectance is a flat surface's at normal incidence, and the colour is that of its mirror reflection in daylight. They and ε are means over polarisations. The film is free-standing and has that mean ε, and the sunlight is AM1.5G. The sphere is far smaller than the wavelength, and a value for a range is a mean over photon energy. The dip is the lowest clear local minimum from 390 to 750 nm, and its place is only rough.", "The lowest plasmon is taken as the first energy at which ε₁ rises through zero with an ε₂ under 2, or under 5 if that zero is sharp. The strongest peak of energy loss can lie far higher. Over 8 eV ε₁ often grazes zero, so the plasmon can be many eV wide, and another zero could have counted. Its energy hasn't been tested against measurement."], "structure": {"cell": {"a": 7.439, "c": 4.201}, "sites": [["Y", "4g", 0.1797, 0.6797, 0], ["Sn", "2b", 0, 0, 0.5], ["Ge", "4h", 0.3801, 0.8801, 0.5]], "relaxed_in": "r²SCAN", "starting_structure": "a calculated one from the Alexandria database"}, "values": {"unscreened_plasma_energy_of_free_electrons_eV": 3.68, "least_unscreened_plasma_energy_over_polarisations_eV": 3.52, "polarisation_of_plasmon_and_onset": "none, as they are those of the mean ε", "lowest_plasmon_eV": 14.96, "interband_onset_eV": null, "reflectance_percent": {"450 nm": 50, "550 nm": 52, "633 nm": 59, "650 nm": 60}, "permittivity_at_633_nm": {"ε1": -7.6, "ε2": 20}, "dip_in_reflectance": {"wavelength_nm": 430, "reflectance_percent": 49}, "interband_ε2": {"0.5 eV": 55, "0.75 eV": 33, "1 eV": 39, "1.25 eV": 38, "1.5 eV": 36, "2 eV": 19, "3 eV": 18, "5 eV": 9.2}, "plasmonic_quality_−ε1/ε2_at_633_nm": 0.37, "colour_CIELAB": {"L*": 78, "a*": 1, "b*": 3, "C*": 4}, "sunlight_absorbed_by_an_opaque_piece_percent": 40, "daylight_through_a_10_nm_film_percent": 24, "width_of_hyperbolic_range_eV": 0.0, "absorption_of_a_small_sphere_in_water_um2_per_um3": {"400 to 700 nm": 14, "700 to 1350 nm": 4.9}, "mean_interband_ε2_from_800_to_2500_nm": 38}, "ground_state": {"method": "r²SCAN", "program": "dft", "energy_above_hull_meV_per_atom": 27, "magnetic_order": "none"}, "notes_on_the_results": {"notes": ["The free electrons' plasma energy is 3.68 eV (3.8 across c and 3.5 along c). The mean ε₁ first rises through zero at 0.78 eV, but with an ε₂ of 35 that is too damped to count as a plasmon. The lowest zero that is sharp, or has little loss, is the plasmon at 14.96 eV.", "The mean ε₂ of the transitions between bands is already over 1 at 0.3 eV, the lowest energy that is looked at, so no onset is given. A clear window, in which it stays under 1 just above the plasmon, is looked for only where the plasmon lies under 5 eV.", "At 633 nm, by axis, ε is −12 + 25i across c and 0.43 + 10i along c. Depending on the polarisation, it reflects 67% across c and 42% along c, a contrast of 25 points.", "The absorption of a small sphere of it in water has no strong, clear peak between 0.5 and 5 eV, but rises to 61 μm² per μm³ by 5 eV. The sphere's plasmon needs ε₁ near −3.5 and a small ε₂.", "From 1.93 eV to 4.83 eV, ε₁ is negative for one polarisation and positive for another, and that is the widest of several such stretches. But to count as hyperbolic it has to be larger in size than ε₂ in both, and no such range is 0.05 eV wide. Within that stretch it comes nearest at 4.00 eV, where ε is −7.3 + 10i across c and 5.0 + 9.9i along c."]}, "run_times": {"this_property": ["r²SCAN single point with independent-particle optics (10 atoms, 250 k-points, 151 bands, k·p interpolation between the k-points): 72 s on 4 vCPUs (AMD EPYC)."]}}